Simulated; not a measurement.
{"film": "amorphous In–Ga–Zn oxide (In:Ga:Zn = 2:1:1)", "defect": "one added H", "method": "Plane-wave PAW DFT in VASP 6.6.1, with the potentials In_d, Ga_d_GW, Zn, O and H, at 450 eV, in a periodic amorphous cell of about 72 metal atoms, made self-consistent at the one k-point (¼, ¼, ¼). Each run begins with a rough one in PBEsol, which in a charged cell gives a BRMIX warning, as it starts from neutral atoms. Every run is a single point at a structure that r²SCAN relaxed in our DFT code, in a cell that a learned potential had quenched. A defect's structure is a minimum from a search about one site. It needn't be the lowest there, nor its charge the stable one. The cell has one defect for about 100 O, and a uniform background cancels any charge. Its O are matched to the perfect film's by the least movement, which also names any vacant site, and a distance from the defect is from the nearest of that site and its H. r²SCAN and LAK are meta-GGAs, and HSE06 is a screened hybrid. A shift is a core electron's binding energy, as XPS sees it, less its element's mean in the perfect cell. An initial-state shift has no hole, and is that of the depth of r²SCAN's 1s level, for the metals too. A shift with the hole comes from the cost in total energy of taking an electron from one atom's O 1s, In 3d, Ga 2p or Zn 2p shell and out of the cell, while the valence electrons relax, without spin, and the atoms and the other core electrons are held. That cost less the 1s level's depth is set against its mean over eight O, or two atoms of that metal, drawn at random from the perfect cell, and the difference is added to the initial-state shift. A defect's cell is aligned with the perfect one on the levels of the half of the atoms that lie furthest from the defect. The atoms described are any hydroxyl's O, the nearest metal to any H on metal and, where electrons are trapped, the nearby metal or pair of metals whose spheres gain most s electrons in r²SCAN. Beside an H, those must also match the metals that hold the electrons in our DFT code. If that leaves no O or no metal, the most changed one is added, which is that within 4 Å whose 1s level the defect moves most, up or down. In, Ga and Zn count as bonded to O within 2.65, 2.35 and 2.5 Å, and to H within 2.45, 2.2 and 2.25, and H to O within 1.3.", "film's_making": "The film is modelled by 8 cubic, periodic and stoichiometric cells of 171 atoms, with no surface and no hydrogen of their own. A learned potential cooled each from a melt, at 10 K/ps from 1,900 to 700 K, at no pressure. r²SCAN relaxed the cells to zero pressure, though a cube keeps a shear stress of about 1 GPa, and aged them: it put a vacancy (neutral, and +2) or a proton at each O, or a hydride beside each metal atom, relaxed, undid that and relaxed again, and kept any form that was over 0.04 eV lower with no O–O or metal–metal bond. A wider search can still find lower ones. A sputtered or ALD film isn't made so, and its structure may differ.", "known_errors": "An initial-state shift can have the wrong sign beside a defect: in our first 450 or so defects, r²SCAN's hole added 0.4 to 1.0 eV at a hydroxyl, and took 0.3 to 1.0 eV from a metal with trapped electrons, 0.2 ± 0.1 from a hydride's metal and 0.1 ± 0.2 from an O beside a vacancy. Beside a charged defect that was alone, with no free carriers, the shifts would be roughly 0.2 eV higher for each positive charge and lower for each negative one, which can be 100% of them, and that isn't added. The few drawn atoms leave the zero of the shifts with a hole unsure by about 0.04 eV, or 8% of a shift of 0.5 eV. In five defects' cells, a cutoff of 600 eV or four k-points moved r²SCAN's shifts by at most 0.01 eV, or 2% of their mean size. Between gases, such shifts were within about 5% of those of PySCF with all electrons, though each metal had only two or three gases. No larger cell was tried, and no second code has repeated a film.", "lab_check": "Against hydroxyls' measured O 1s shifts in eight crystalline hydroxides and oxyhydroxides, r²SCAN's were 14% (0.16 eV) off on average, mostly too small, which passes our bar of 25%. LAK's and HSE06's were 12% off. In amorphous InGaZnO₄, ZnGa₂O₄ and ZnAl₂O₄, seven separations of O 1s from a metal's line, less the same in that metal's own oxide, were 92% (0.23 eV) off in r²SCAN, which misses that bar, though the sources themselves scatter by 0.1 to 0.3 eV. The shifts of metal–metal bonds in GaSe and InSe had the right sign and were 33% too small, but are too few for a test. No shift at a vacancy or a hydride was checked.", "series": "XPS shifts: added H atoms in amorphous In–Ga–Zn oxide (In:Ga:Zn = 2:1:1)", "cell": {"name": "cell 7, site 90", "atoms_with_no_defect": "In36 Ga18 Zn18 O99", "side_Å": 13.11, "film's_density_g/cm³": 6.1}, "charge": "−1", "hydrogen_is": "H on metal", "atoms_within_4_Å_of_the_defect_or_described_below,_by_their_numbers_in_this_cell,_xyz_in_Å": "H 171: 0.00 0.00 0.00; In 30: -0.41 0.02 -1.75; Ga 40: 0.25 -1.11 2.06; O 97: -1.25 -1.91 1.30; In 8: 2.60 0.32 -0.28; O 155: 1.37 1.31 -1.84; O 99: 2.03 -0.97 1.46; O 90: -0.48 0.49 2.76; O 118: -1.13 -2.00 -1.96; O 72: 2.20 2.01 0.85; In 9: 0.55 2.18 2.21; O 129: -2.14 1.02 -2.25; O 75: 2.55 -1.42 -1.48; O 74: -3.23 0.70 0.33; Zn 64: 1.43 3.00 -0.84; Zn 60: -3.07 -0.94 1.26; In 31: -0.75 -3.35 -0.33; O 166: 1.17 -3.46 0.47; O 102: 0.24 -0.45 -3.80; O 103: 0.39 3.79 0.56; O 153: -1.81 2.88 1.86", "about_this_form": ["This form came from a search for H on metal, which usually isn't the lowest at this charge: in r²SCAN a hydroxyl beside a metal–metal bond is often lower.", "The film doesn't go back once this defect is undone, so its changes include a lasting rearrangement."], "atoms": [{"line": "O 1s of atom 166", "is": "the most changed O within 4 Å", "neighbours_(and_how_many_O_each_metal_has)": "Zn at 1.86 Å (4 O), In at 2.09 Å (5 O), In at 2.11 Å (6 O)", "from_the_defect_Å": 3.68, "in_the_perfect_film": "Zn at 1.89 Å (4 O), In at 2.08 Å (5 O), In at 2.12 Å (5 O)", "moved_from_there_Å": 0.25, "initial-state_shift_in_r²SCAN_eV": -0.59, "of_which_the_change_from_the_perfect_film_eV": -0.47, "shift_with_the_hole_eV": {"r²SCAN": -0.53, "LAK": -0.54, "HSE06": -0.56}}, {"line": "In 3d of atom 30", "is": "the nearest metal to an H on metal", "neighbours": "O at 2.05, 2.15, 2.20 and 2.20 Å; H at 1.80 Å; nearest metal In at 3.28 Å", "from_the_defect_Å": 1.8, "in_the_perfect_film": "O at 2.06, 2.13, 2.16, 2.17 and 2.23 Å; nearest metal In at 3.22 Å", "moved_from_there_Å": 0.14, "initial-state_shift_in_r²SCAN_eV": -0.12, "of_which_the_change_from_the_perfect_film_eV": -0.07, "shift_with_the_hole_eV": {"r²SCAN": -0.32, "LAK": -0.34, "HSE06": -0.34}}], "other_atoms_within_4_Å": {"columns": "the atom (and its neighbours), its distance from the defect in Å, its initial-state shift in r²SCAN, and the change in that from the perfect film, in eV", "rows": ["Ga 40 (4 O) 2.35 0.01 0.16", "O 97 (InGaZn2) 2.62 0.20 0.13", "In 8 (6 O) 2.63 0.00 0.48", "O 155 (In3Zn) 2.64 -0.09 -0.06", "O 99 (In3Ga, was In2Ga) 2.68 -0.02 0.23", "O 90 (InGa2) 2.85 0.26 0.07", "O 118 (In4) 3.02 0.14 -0.10", "O 72 (In3Zn) 3.10 -0.03 0.32", "In 9 (6 O, was 5 O) 3.16 0.39 0.10", "O 129 (In2Ga) 3.27 -0.44 -0.13", "O 75 (In3) 3.27 -0.15 -0.21", "O 74 (GaZn2) 3.32 -0.57 -0.04", "Zn 64 (4 O) 3.43 0.17 0.12", "Zn 60 (4 O) 3.45 0.05 -0.03", "In 31 (5 O) 3.45 -0.28 -0.07", "O 102 (In4) 3.84 0.00 -0.03", "O 103 (In2GaZn) 3.85 0.33 0.05", "O 153 (In2GaZn, was InGaZn) 3.88 0.12 0.38"]}, "initial-state_shifts_in_r²SCAN_of_the_cell's_99_O": {"mean_change_from_the_perfect_film_of_the_13_within_4_Å_eV": 0.01, "greatest_eV": {"here": 0.89, "at_the_same_sites_in_the_perfect_film": 0.89}, "number_over_+0.8_eV": {"here": 2, "at_the_same_sites_in_the_perfect_film": 2}}, "rough_addition_to_the_shifts_beside_the_defect_if_it_were_alone,_with_no_background_or_free_carriers,_as_a_point_charge_in_the_film's_calculated_static_permittivity_eV": -0.18, "mean_seconds_for_one_hole_on_16_vCPUs,_with_the_last_two_starting_from_r²SCAN's_orbitals": {"the start in PBEsol": 342, "r²SCAN": 561, "LAK": 646, "HSE06": 2984}, "run_times": ["r²SCAN ground state, with core levels and field gradients, in VASP, 2 runs (171 to 172 atoms): 644 to 658 s each on 16 vCPUs (Intel Xeon).", "single points with a core hole in r²SCAN, then LAK, then HSE06, in VASP, 2 runs (172 atoms): 3,949 to 5,121 s each on 16 vCPUs (AMD EPYC, Intel Xeon).", "LAK ground state, with core levels and field gradients, in VASP (172 atoms): 850 s on 16 vCPUs (AMD EPYC).", "HSE06 ground state, with core levels and field gradients, in VASP (172 atoms): 3,288 s on 16 vCPUs (Intel Xeon)."]}